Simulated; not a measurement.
{"formula": "Ca2Rh4SnSb3", "space_group": "P-4m2", "property": "Mössbauer parameters", "of": {"nucleus": "121Sb"}, "method": {"name": "r²SCAN", "program": "dft", "known_error": "In our tests its isomer shifts missed 16 measured ones by 0.5 mm/s on average, and its quadrupole couplings missed 83 measured ones of various elements, three of them Sb's, by 10% in the median."}, "notes": ["The parameters are for atoms at rest. Velocities are for the γ ray of 37.13 keV. The coupling is eQVzz, for the ground level's tabulated quadrupole moment Q of −543 mb (Stone, IAEA, INDC(NDS)-0833, 2021). A site's number counts its element's sites in the structure's order.", "The isomer shift is against InSb, from the density at the nucleus by a straight line that is fitted to the measured shifts of 16 sites. In our tests that line put InSb itself at +0.47 mm/s, and not at zero. How well it ranks similar crystals hasn't been tested.", "Spin–orbit coupling is left out, which can move the gradients at and beside Sn and Sb. In our tests it moved some heavy elements' by next to nothing, and Bi's in Bi₂Se₃ by over half."], "structure": {"cell": {"a": 4.4, "c": 10.888}, "sites": [["Ca", "2g", 0, 0.5, 0.2475], ["Rh", "1a", 0, 0, 0], ["Rh", "1b", 0.5, 0.5, 0], ["Rh", "2g", 0, 0.5, 0.6326], ["Sn", "1c", 0.5, 0.5, 0.5], ["Sb", "1d", 0, 0, 0.5], ["Sb", "2g", 0, 0.5, 0.8677]], "relaxed_in": "r²SCAN", "starting_structure": "a calculated one from the Alexandria database"}, "values": {"sites": {"Sb1": {"isomer_shift_mm_per_s": 1.87, "quadrupole_coupling_mm_per_s": 5.55, "Vzz_1e21_V_per_m2": -12.7, "asymmetry": 0, "Vzz_axis": "along c"}, "Sb2": {"isomer_shift_mm_per_s": 1.94, "quadrupole_coupling_mm_per_s": 3.58, "Vzz_1e21_V_per_m2": -8.16, "asymmetry": 0.2, "Vzz_axis": "along c (towards a neighbouring Rh)"}}, "mean_isomer_shift_mm_per_s": 1.92}, "ground_state": {"method": "r²SCAN", "program": "dft", "energy_above_hull_meV_per_atom": 40, "magnetic_order": "none"}, "notes_on_the_results": {"notes": ["By Löwdin's projections, Sb1's valence shell holds 1.50 s and 3.40 p electrons, of which the p orbital along the axis of Vzz holds 1.27 electrons, and the two across it 1.06 each on average; Sb2's valence shell holds 1.52 s and 3.49 p electrons, of which the p orbital along the axis of Vzz holds 1.16 electrons, and the two across it 1.16 each on average. These counts move charge from anions to cations, so they compare only between sites with like neighbours, and to about 0.03 electron. In our tests such counts followed large changes of a gradient, but not always those of about 10%. In a few test crystals an s electron was worth about −19 mm/s of shift, and a p electron +1."]}, "run_times": {"this_property": ["r²SCAN single point with electric field gradients (10 atoms, 1,960 k-points): 35 s on 16 vCPUs (AMD EPYC).", "r²SCAN single point with electric field gradients (10 atoms, 864 k-points): 57 s on 4 vCPUs (AMD EPYC).", "r²SCAN single point (10 atoms, 384 k-points): 51 s on 4 vCPUs (AMD EPYC).", "Together these used 17 vCPU-minutes."]}}